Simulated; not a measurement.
{"formula": "Fe2PaTiO6", "space_group": "P1", "property": "orbital make-up of the electronic states", "method": {"name": "r²SCAN+U (U = 2.5 eV on Fe and 1.4 eV on Ti), with Löwdin's projections of the states", "program": "our DFT code", "known_error": "In our tests on eleven compounds of Cr to Ni, VASP's U, which acts on other orbitals than our DFT code's, gave the d states 1 to 9 points more of the valence edge, in one made the lowest empty state another band's, and moved the d states' centre up by up to 0.4 eV and the anion's p down by up to 0.6 in the five where those were compared, while another choice of orbitals often changes a share by 10 to 60% of itself."}, "notes": ["Our DFT code projects the states on free atoms' orbitals, made orthogonal by Löwdin's method, and our own script averages over energy, so counts and shares are approximate.", "A shell's centre is the mean energy of the middle 80% of its filled states, over all its element's atoms, and its marks are the means around their 10% and 90% points. Its count includes its share of the bonds, so a formally empty shell has one too.", "What a shell has below the lowest energy that is counted, as in the 2s bands of N, O and F, is left out, so its count can be short.", "Energies are from the valence-band top, and states are counted down to −12 eV. A shell may have gaps between its marks, so its centre is a mean and needn't be a level. Weight in a distant band can pull a mark far out, and the centre too.", "The U lowers the filled states of the shell that it acts on and raises the empty ones, so these figures depend on its size.", "In reality the 5f states of Pa are much changed by spin–orbit coupling and by correlation, which are left out, so their figures are only a rough guide.", "The shares of the highest filled and the lowest empty state are means over any states that are degenerate with them. Those within 0.3 eV can differ, since a flatter band nearby can outweigh that state.", "The rest of the states lies in shells that aren't named, such as most elements' outer s, or in no orbital, as between the atoms. Most metals' empty p shells aren't projected on, so their neighbours' counts and shares take in part of that weight.", "The d shell of Pa is wide enough to take in part of the neighbours' states, so its weight in the filled states can be too high.", "The remaining notes are on the crystal's structure and ground state.", "Few compounds of Pa have been made, so a missing competing phase is likelier than usual.", "In our tests on oxides, the gap in r²SCAN with a U missed measured ones by 0.5 eV on average, and was about as often too wide as too narrow.", "r²SCAN+U can choose the wrong magnetic order, or give one to a crystal that really has none."], "caution": "The crystal's structure or ground state is in some doubt; see the notes after the results.", "values": {"filled_shells": {"Fe 3d": {"electrons_per_atom": 6.2, "centre_eV": -4.47, "lower_mark_eV": -6.8, "upper_mark_eV": -1.4}, "Pa 6d": {"electrons_per_atom": 1.6, "centre_eV": -5.98, "lower_mark_eV": -7.2, "upper_mark_eV": -3.8}, "Pa 5f": {"electrons_per_atom": 1.5, "centre_eV": -4.19, "lower_mark_eV": -6.2, "upper_mark_eV": -2.1}, "Ti 3d": {"electrons_per_atom": 2.1, "centre_eV": -3.14, "lower_mark_eV": -6.6, "upper_mark_eV": -0.1}, "O 2p": {"electrons_per_atom": 4.9, "centre_eV": -4.8, "lower_mark_eV": -6.8, "upper_mark_eV": -2.8}}, "shares_within_0.3_eV_of_the_valence_band_top_percent": {"Ti 3d": 79, "O 2p": 10, "Pa 5f": 5, "Fe 3d": 4, "Pa 6d": 1, "the rest": 2}, "shares_within_0.3_eV_of_the_conduction_band_bottom_percent": {"Pa 5f": 93, "Fe 3d": 3, "Ti 3d": 1, "O 2p": 1, "Pa 6d": 1, "the rest": 1}, "shares_of_the_highest_filled_state_percent": {"Ti 3d": 77, "O 2p": 13, "Fe 3d": 7, "Pa 5f": 2, "Pa 6d": 1, "the rest": 1}, "shares_of_the_lowest_empty_state_percent": {"Pa 5f": 90, "Fe 3d": 6, "Ti 3d": 1, "O 2p": 1, "Pa 6d": 1, "the rest": 1}, "other_spins_edge_below_the_valence_band_top_eV": 0.87, "other_spins_edge_above_the_conduction_band_bottom_eV": 0.09, "top_and_bottom_have_opposite_spins": false}, "structure": {"cell": {"a": 5.322, "b": 5.423, "c": 5.726, "alpha": 61.8, "beta": 90.29, "gamma": 60.83}, "sites": [["Fe", "1a", 0, 0, 0], ["Fe", "1a", 0.4961, 0.0158, 0.4967], ["Pa", "1a", 0.2893, 0.4339, 0.8775], ["Ti", "1a", 0.7887, 0.4319, 0.3824], ["O", "1a", 0.0897, 0.2377, 0.1835], ["O", "1a", 0.1736, 0.225, 0.6765], ["O", "1a", 0.4181, 0.5324, 0.1839], ["O", "1a", 0.5875, 0.5382, 0.6677], ["O", "1a", 0.7028, 0.9157, 0.1722], ["O", "1a", 0.8795, 0.9389, 0.6661]], "relaxed_in": "r²SCAN+U (U = 2.5 eV on Fe and 1.4 eV on Ti)", "starting_structure": "a calculated one from the Alexandria database"}, "ground_state": {"method": "r²SCAN+U", "program": "our DFT code", "energy_above_hull_meV_per_atom": 115, "magnetic_order": "ferrimagnetic"}, "notes_on_the_results": {"notes": ["The remaining notes are on the crystal's structure and ground state.", "The lowest calculated mixture of competing phases rests on the fitted energy of Fe, with which that metal's compounds are usually off by 0.1 eV for each of its atoms, and seldom by over 0.3. Alloys and other metal-rich compounds of Fe are left out in r²SCAN+U, and one of them might lower the mixture.", "The electrons with a U may settle in several states, and this is the lowest that a search found in this cell."]}, "run_times": {"this_property": ["Our DFT code, r²SCAN+U single point with density of states (10 atoms, 210 k-points, 2,184-point k-mesh for the density of states, spin-polarised): 2.2 min on 16 vCPUs (AMD EPYC)."]}}